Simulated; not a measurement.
{"formula": "Y3AgSiSe7", "space_group": "P6_3", "property": "spin–orbit splittings at the band edges", "method": {"name": "r²SCAN with spin–orbit coupling", "program": "dft", "known_error": "In our tests on 11 semiconductors with no atom heavier than tellurium, r²SCAN's split-off energies were typically 5% under the measured ones (in Carrier and Wei, arXiv:cond-mat/0403409), while its gaps are usually too narrow, and its spin splittings have had only one test against measurement (Sakano et al., arXiv:1205.3005)."}, "notes": ["The bands, and so the gap, were made self-consistent with spin–orbit coupling, with no atom moved.", "Coordinates of k are in the reciprocal axes of the conventional cell.", "The remaining notes are on the crystal's structure and ground state.", "r²SCAN puts Cu's and Ag's filled d levels too high, so such a compound's gap is typically 0.6 to 1.1 eV too narrow, and can close."], "structure": {"cell": {"a": 10.473, "c": 5.973}, "sites": [["Ag", "2a", 0, 0, 0], ["Y", "6c", 0.1333, 0.359, 0.0729], ["Si", "2b", "1/3", "2/3", 0.6674], ["Se", "2b", "1/3", "2/3", 0.2905], ["Se", "6c", 0.1049, 0.2746, 0.543], ["Se", "6c", 0.1044, 0.5813, 0.8213]], "relaxed_in": "r²SCAN", "starting_structure": "a guess, made by putting other elements into another crystal's structure, and relaxing or resizing it with learned potentials"}, "values": {"r²SCAN_gap_without_the_coupling_eV": 1.96, "r²SCAN_gap_with_the_coupling_eV": 1.86, "valence_top_at": "near k = (0, 0, 0.25)", "conduction_bottom_at": "K", "valence_spin_splitting_meV": 160, "conduction_spin_splitting_meV": 0}, "ground_state": {"method": "r²SCAN", "program": "dft", "energy_above_hull_meV_per_atom": 27, "magnetic_order": "none"}, "notes_on_the_results": {"notes": ["Without the coupling, neither edge is a threefold level that lies clear of the other bands, so no split-off energy is given.", "Spins at the valence edge: the band's two branches lie 165 meV apart, with their spins along [0 0 1]. The edge is a valley away from the k-points at which time reversal makes them meet, so it has no linear coefficient. Of such points the band comes nearest to the edge at Γ, 68 meV lower, near which its branches part by 2αk, with α of 0.67 eV Å along [0 0 1] and next to nothing across it.", "Spins at the conduction edge: the band's two branches lie within 1 meV of each other. The edge is a valley away from the k-points at which time reversal makes them meet, so it has no linear coefficient."]}, "run_times": {"this_property": ["r²SCAN+SOC single point with band energies (24 atoms, 36 k-points, with a search for the band edges over many further k-points): 2.4 min on 16 vCPUs (AMD EPYC)."]}}